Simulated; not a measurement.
{"formula": "Hf4PdC2", "space_group": "Cmcm", "property": "Bader charges", "method": {"name": "r²SCAN, with Bader's analysis of the density", "program": "our DFT code", "known_error": "In our tests on over 100 crystals, our DFT code's and VASP's mean charges of an element differed by 0.01 e in the median, and by about 0.3 e at most, in perchlorates, where our DFT code's match a calculation with all the electrons."}, "notes": ["Sites are numbered by element in the order of the structure's list, and are given only where an element's atoms differ by 0.05 e or more.", "A Bader charge is not an oxidation state: in a salt it's usually smaller, and in an alloy it also counts how the atoms share the space.", "Our own script averages the atoms' charges, and gives any maximum of the density on a bond between two like atoms of a non-metal or metalloid to those atoms.", "Electrons between the atoms, as in an electride, count as an atom's unless the density has a maximum there.", "The values leave out spin–orbit coupling."], "values": {"mean_charges_e": {"Hf": 1.64, "Pd": -2.11, "C": -2.23}, "charges_of_unlike_sites_e": {"Hf1": 1.85, "Hf2": 1.32, "Hf3": 1.7}, "mean_basin_volumes_Å3": {"Hf": 13.9, "Pd": 25.2, "C": 14.7}}, "structure": {"cell": {"a": 3.326, "b": 11.166, "c": 11.884}, "sites": [["Hf", "4a", 0, 0, 0], ["Hf", "4c", 0, 0.4274, 0.25], ["Hf", "8f", 0, 0.2651, 0.6077], ["Pd", "4c", 0, 0.1104, 0.25], ["C", "8f", 0, 0.3642, 0.0586]], "relaxed_in": "r²SCAN", "starting_structure": "a calculated one from the Alexandria database"}, "ground_state": {"method": "r²SCAN", "program": "our DFT code", "energy_above_hull_meV_per_atom": 38, "magnetic_order": "none"}, "run_times": {"this_property": ["Our DFT code, r²SCAN single point with Bader charges (14 atoms, 450 k-points): 29 s on 16 vCPUs (Intel Xeon)."]}}